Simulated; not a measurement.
{"formula": "FeAl3Si2", "space_group": "Pbcn", "property": "a calculation that gave no result", "of": {"calculation": "a search for hops in a learned potential", "settings": {"ion": "Al", "by": "vacancy"}}, "method": {"name": "a search for hops in a learned potential, for the crystal as relaxed in r²SCAN", "program": "UPET 0.3.1, and the DFT code"}, "notes": ["The remaining notes are on the crystal's structure and ground state.", "r²SCAN puts the magnetic metals Cr, Fe and Co too low in energy beside many of their compounds, so one that has been made can seem unstable, most of all where that element is among its competing phases."], "structure": {"cell": {"a": 6.022, "b": 6.025, "c": 9.408}, "sites": [["Fe", "4c", 0, 0.0118, 0.25], ["Al", "4a", 0, 0, 0], ["Al", "8d", 0.1397, 0.3675, 0.1366], ["Si", "8d", 0.1636, 0.3275, 0.8451]], "relaxed_in": "r²SCAN", "starting_structure": "a calculated one from the Materials Project"}, "ground_state": {"method": "r²SCAN", "program": "dft", "energy_above_hull_meV_per_atom": 16, "magnetic_order": "none"}, "notes_on_the_results": {"notes": ["No barrier is given for Al by vacancies, since the lowest path that was found between Al's own sites needs a hop of 2.69 Å, while Fe's lie 2.35 Å from them, so that a cycle of jumps through those, which isn't tried, may be lower. So DFT had no sound path to calculate. The search ran in the learned potential PET-MAD, in a supercell of 48 atoms that repeats every 8.5 Å, with the crystal's lattice held. The vacancy and its saddles were then relaxed again in a cell of 288 atoms (15.3 Å), whose energies are given. The vacancy is lowest at Al2. It is 0.07 eV higher at Al1. Energies are counted from the vacancy's lowest form. The vacancy's lowest hops are one from Al2 to Al1, of 2.69 Å, with its saddle at 0.35 eV; one from Al2 to Al1, of 2.64 Å, at 0.40 eV; one from Al2 to Al2, of 2.72 Å in the ac plane, at 0.70 eV. Of 5 candidate hops, 3 were followed to a saddle. As the potential relaxes them, without DFT, the hops that it followed to a saddle cross the crystal in the ab plane at 0.40 eV, which fails a check and may be far off. That figure doesn't count as a value. Every barrier, place, length and energy here, but the perfect crystal's, comes from structures that the learned potential relaxed and DFT didn't. Within one search, any second potential only recalculates the energies, with no atom moved, and its figures aren't given here."]}, "run_times": {"this_calculation": ["The learned potential PET-MAD, relaxations and nudged elastic bands for a vacancy's hops, then single points of the smaller cell in PET-OMat (47 atoms, at least 3 paths, minima and saddles relaxed again with 287 atoms): 1.7 min on 16 vCPUs (AMD EPYC)."]}}